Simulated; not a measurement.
{"property": "core-level binding energies and their shifts (XPS)", "surface": "bare Cu(111)", "species": "NMe3 (trimethylamine), adsorbed whole. Its N is bonded to 1 Cu of the surface.", "structure_from": "r²SCAN+rVV10 in our DFT code relaxed it, after a search with a learned potential. It's the lowest structure found in which the adsorbate stays whole, and its reactions, which may lead lower, weren't searched for. In that functional it lies at -1.04 eV from the clean slab and the free adsorbate.", "series": ["Core levels after adsorption of ammonia and the methylamines on bare Cu(111), changing the number of methyl groups", "Core levels after adsorption of NMe3 on the close-packed faces of bare metals, changing the metal", "Core levels after adsorption of NMe3 on the metals, nitrides and oxides that meet in selective deposition, changing the surface"], "slab": "The slab was cut from the bulk crystal, with 4 atomic layers. The lowest 2 are held at the bulk's places. Here its cell has 64 Cu, 3 C, N and 9 H in all, on 0.88 nm², which makes 1.14 of the added species per nm².", "definition": "A binding energy is the energy that takes one electron out of that atom's core shell, with the other electrons relaxed and the nuclei held, as in the main line of an X-ray photoelectron spectrum (XPS). It counts from the Fermi level. For a shift from a gas, the clean face's work function is added. A shift is this line less the other, so that a positive one is a higher binding energy. Its initial-state part is the change in the depth of the shell's Kohn–Sham level without a hole, and its final-state part is the rest, which is negative where the hole is better screened. Satellites, multiplets and vibrations are left out.", "method": "Plane-wave PAW DFT in VASP 6.6.1, in r²SCAN, RPBE and PBEsol, all on that one structure, with a cutoff of 450 eV, real-space projectors, Gaussian smearing of 0.15 eV, a shifted 4×4 mesh, and the Coulomb kernel cut off across the vacuum. The PAW files are Cu, C, N_GW and H. Each energy is the difference of two self-consistent total energies, with and without the hole (ΔSCF). The hole is spherical and has no spin, and the rest of the core is frozen. The runs have no spin. The electron goes to the Fermi level. Our own classical correction, for a charge and its mirror image with the calculated dipole, takes out the repulsion of the hole's periodic images. Charges are Bader's, from critic2, and count the hole's own. They're only a rough guide to a shift, since a hole makes its atom's basin swell, and the border between two atoms of one element moves easily. So a species' gain of Bader electrons overstates what the hole draws from the slab, most of all where its atom is bonded to the surface. A bond here is a distance within about 0.4 Å of the sum of two covalent radii.", "scale": "The calculation gives only differences, so each functional is made to match one measured line of each element, which no shift depends on: N 1s at 405.52 eV in NH3 gas (as given by Jana and Herbert, 2023); C 1s at 290.84 eV in CH4 gas (as given by Wang and Chong, 2025); Cu 2p3/2 at 932.7 eV from the Fermi level in copper (as given by the X-Ray Data Booklet).", "known_errors": "Our lab check was on faces of metals, clean and with atoms or small molecules. r²SCAN missed 19 measured shifts of the substrate's own top atoms by 0.07 eV on average, or 20% of their mean size (RPBE by 0.06 eV and PBEsol by 0.06 eV), and by 0.1 at most, and had the right sign in 15 of the 15 of 0.2 eV or more. It missed 34 binding energies by 0.20 eV on average, or 0.05% (RPBE by 0.26 eV and PBEsol by 0.27 eV), and by 0.7 at most. In a change of those from one species or surface to another it missed by 0.29 eV, or 23% of the changes' mean size. That met our own marks. It had no case like this one, with such a species on this sort of substrate, so these values' errors may be larger. On the molecules by which we chose the PAW files, r²SCAN's shifts differed on average from those of all-electron PySCF, whose whole core relaxes, by 0.04 eV for N (1%; 8 molecules; 0.02 eV in the final-state part alone), 0.05 eV for C (1%; 10 molecules; 0.03 eV in the final-state part alone) and 0.09 eV for Cu (16%; 3 molecules; 0.10 eV in the final-state part alone). In tests on Al, Cu or Ru, a line moved by 0.02 eV on average and 0.07 at most with the holes twice as far apart, at the same coverage (6 holes, in PBEsol); by 0.01 eV on average and 0.02 at most with a finer k-mesh (6 holes, in PBEsol); by 0.04 eV on average and 0.14 at most with a cutoff of 600 eV and exact projectors (6 holes, in r²SCAN). At the top of a tall species the holes' distance moved one by 0.11 eV. No thicker slab of a metal was tested. No shift of a surface species from a free molecule was checked against measurements, and such a one also has the error of the face's vacuum level. The lines are for this coverage, and include the field of the species in the other cells. In three PBEsol tests outside metals, a quarter of the coverage moved a line by 0.14 to 0.37 eV, or 14 to 27% of the species' change to the vacuum level. A line also depends on its structure: bonds 0.02 Å shorter moved one molecule's Hf 4f by 0.22 eV.", "substrate": {"about": "Its own lines are of a hole in a supercell of 64 atoms of the bulk crystal, at the slab's calculated lattice. The scales' crystals have lattices of their own, so even a pure metal's line can differ a little from the one that sets its scale.", "binding_energy_eV": {"Cu 2p3/2": {"r²SCAN": 932.8, "RPBE": 932.81, "PBEsol": 932.81}}, "clean_face's_work_function_eV": {"r²SCAN": 4.85, "RPBE": 4.61, "PBEsol": 4.92}, "work_function_with_the_species_in_r²SCAN_eV": 3.69}, "lines": [{"line": "N 1s", "atom": "N1", "which_is": "N in NMe3, bonded to 3 C, and to Cu of the surface", "atoms_like_it_with_itself": 1, "bond_lengths_ang": {"C": [1.47, 1.47, 1.47], "surface Cu": [2.19]}, "height_over_the_clean_face's_outermost_heavy_atom_ang": 2.4, "binding_energy_eV": {"r²SCAN": 399.95, "RPBE": 400.01, "PBEsol": 400.03}, "shifts": [{"from": "free NMe3's N bonded to 3 C", "eV": {"r²SCAN": 0.06, "RPBE": -0.12, "PBEsol": 0.03}, "initial-state_part_in_r²SCAN_eV": 2.6, "final-state_part_in_r²SCAN_eV": -2.54}], "in_r²SCAN": {"bader_charge_without_and_with_the_hole_e": [-1.12, -1.13], "species'_gain_of_bader_electrons_with_the_hole": 0.34, "correction_for_the_hole's_images_already_included_eV": -0.09}}, {"line": "C 1s", "atom": "C2", "which_is": "C in NMe3, bonded to 3 H and N", "atoms_like_it_with_itself": 3, "bond_lengths_ang": {"H": [1.09, 1.09, 1.1], "N": [1.47]}, "height_over_the_clean_face's_outermost_heavy_atom_ang": 2.9, "binding_energy_eV": {"r²SCAN": 285.7, "RPBE": 285.7, "PBEsol": 285.58}, "shifts": [{"from": "free NMe3's C bonded to 3 H and N", "eV": {"r²SCAN": -0.72, "RPBE": -0.91, "PBEsol": -0.78}, "initial-state_part_in_r²SCAN_eV": 1.56, "final-state_part_in_r²SCAN_eV": -2.28}], "in_r²SCAN": {"bader_charge_without_and_with_the_hole_e": [0.29, -0.8], "species'_gain_of_bader_electrons_with_the_hole": 0.35, "correction_for_the_hole's_images_already_included_eV": -0.09}}, {"line": "Cu 2p3/2", "atom": "Cu3", "which_is": "surface Cu bonded to 9 Cu, and to N of the species", "atoms_like_it_with_itself": 1, "bond_lengths_ang": {"Cu": "2.55 to 2.63", "species N": [2.19]}, "height_over_the_clean_face's_outermost_heavy_atom_ang": 0.2, "binding_energy_eV": {"r²SCAN": 932.43, "RPBE": 932.43, "PBEsol": 932.43}, "shifts": [{"from": "the substrate's own line", "eV": {"r²SCAN": -0.38, "RPBE": -0.38, "PBEsol": -0.38}, "initial-state_part_in_r²SCAN_eV": -0.34, "final-state_part_in_r²SCAN_eV": -0.04}], "in_r²SCAN": {"bader_charge_without_and_with_the_hole_e": [0.15, 0.65], "correction_for_the_hole's_images_already_included_eV": 0.0}}], "agreement_of_the_functionals": {"shifts_whose_sign_they_agree_on": 2, "shifts_whose_sign_they_disagree_on": 0, "other_shifts_within_0.1_eV_of_zero_in_one_or_more": 1, "their_mean_span": "0.12 eV, or 32% of the shifts' mean size"}, "clean_face's_top_atoms'_binding_energies_in_r²SCAN_eV": ["Cu bonded to 9 Cu, 0.0 Å deep: 932.48", "Cu bonded to 12 Cu, 2.0 Å deep: 932.77"], "structure": {"about": "In Å, with z along the outward normal. The atoms with lines are numbered, and the rest of the species and the slab's nearest atoms follow.", "cell_ang": [[10.07, 0.0, 0.0], [-5.035, 8.721, 0.0], [0.0, 0.0, 21.0]], "atoms": ["N1 0.00 0.00 0.00", "C2 0.09 -1.38 0.52", "Cu3 0.00 0.00 -2.19", "C 1.14 0.77 0.52", "C -1.24 0.61 0.51", "H 2.08 0.32 0.16", "H 1.09 1.80 0.15", "H 1.14 0.77 1.61", "H -0.76 -1.96 0.16", "H 0.09 -1.37 1.62", "H 1.01 -1.84 0.16", "H -1.32 1.64 0.16", "H -1.24 0.60 1.61", "H -2.10 0.05 0.15", "Cu 2.54 -0.01 -2.43", "Cu 1.26 2.20 -2.43", "Cu -2.54 -0.01 -2.43", "Cu -1.28 -2.20 -2.43", "Cu -1.26 2.20 -2.43", "Cu 1.28 -2.20 -2.43", "Cu 1.25 0.71 -4.40", "Cu -1.23 0.71 -4.40", "Cu 0.01 -1.44 -4.40"]}, "run_times": ["the ground state of a slab in VASP, in PBEsol and then RPBE and then r²SCAN (77 atoms): 2,337 s on 16 vCPUs (AMD EPYC).", "a core hole of a slab in VASP, in PBEsol and then RPBE and then r²SCAN, 3 runs (77 atoms): 1,690 to 2,283 s each on 16 vCPUs (AMD EPYC)."]}